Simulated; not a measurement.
{"formula": "RbHoTe2", "space_group": "R-3m", "property": "orbital make-up of the electronic states", "method": {"name": "r²SCAN+rVV10, with Löwdin's projections of the states", "program": "our DFT code", "known_error": "In our tests on 61 crystals, our DFT code and VASP agreed within 0.05 eV on a centre and 1 point on a share nine times in ten, but another choice of orbitals often changes a share by 10 to 60% of itself, and typically moves a centre by 0.1 eV, or by 0.3 for an early metal's d and 0.7 for a metal's p."}, "notes": ["Our DFT code projects the states on free atoms' orbitals, made orthogonal by Löwdin's method, and our own script averages over energy, so counts and shares are approximate.", "A shell's centre is the mean energy of the middle 80% of its filled states, over all its element's atoms, and its marks are the means around their 10% and 90% points. Its count includes its share of the bonds, so a formally empty shell has one too.", "Energies are from the valence-band top, and states are counted down to −17 eV. A shell may have gaps between its marks, so its centre is a mean and needn't be a level. Weight in a distant band can pull a mark far out, and the centre too.", "The shares of the highest filled and the lowest empty state are means over any states that are degenerate with them. Those within 0.3 eV can differ, since a flatter band nearby can outweigh that state.", "The rest of the states lies in shells that aren't named, such as most elements' outer s, or in no orbital, as between the atoms. Most metals' empty p shells aren't projected on, so their neighbours' counts and shares take in part of that weight.", "The d shell of Ho is wide enough to take in part of the neighbours' states, so its weight in the filled states can be too high.", "These states are calculated without spin–orbit coupling, which would split Rb 4p and Te 5p.", "The remaining notes are on the crystal's structure and ground state.", "Ho is calculated as trivalent, with its 4f electrons held in the core, so their moment and levels are left out. Its PAW file is pslibrary's, regenerated with an added f projector that was set by agreement with VASP.", "The gap in r²SCAN+rVV10 is typically 20 to 30% too narrow, by our tests.", "With spin–orbit coupling a gap in r²SCAN+rVV10 is usually too narrow, so it needn't be nearer the real one than the gap without.", "The ground state's values with spin–orbit coupling are our DFT code's without it, plus the changes that VASP finds in r²SCAN, since our DFT code can't add it with our PAW files that hold 4f electrons in the core."], "caution": "The crystal's structure or ground state is in some doubt; see the notes after the results.", "structure": {"cell": {"a": 4.459, "c": 25.293}, "sites": [["Rb", "3a", 0, 0, 0], ["Ho", "3b", 0, 0, 0.5], ["Te", "6c", 0, 0, 0.2336]], "relaxed_in": "r²SCAN+rVV10", "starting_structure": "a calculated one, made by putting other elements into a structure from the Materials Project or the Crystallography Open Database and relaxing it with the learned potential PET-OMat"}, "values": {"filled_shells": {"Rb 4p": {"electrons_per_atom": 6.0, "centre_eV": -11.25, "lower_mark_eV": -11.5, "upper_mark_eV": -10.8}, "Ho 5d": {"electrons_per_atom": 1.8, "centre_eV": null, "lower_mark_eV": null, "upper_mark_eV": -1.2}, "Te 5s": {"electrons_per_atom": 1.7, "centre_eV": -10.13, "lower_mark_eV": -10.9, "upper_mark_eV": -9.6}, "Te 5p": {"electrons_per_atom": 4.8, "centre_eV": -1.74, "lower_mark_eV": -3.0, "upper_mark_eV": -0.7}}, "shares_within_0.3_eV_of_the_valence_band_top_percent": {"Te 5p": 94, "Ho 5d": 4, "the rest": 2}, "shares_within_0.3_eV_of_the_conduction_band_bottom_percent": {"Ho 5d": 75, "Te 5p": 7, "the rest": 17}, "shares_of_the_highest_filled_state_percent": {"Te 5p": 99, "the rest": 1}, "shares_of_the_lowest_empty_state_percent": {"Ho 5d": 76, "Te 5p": 5, "the rest": 18}}, "ground_state": {"method": "r²SCAN+rVV10", "program": "our DFT code", "energy_above_hull_meV_per_atom": 0, "magnetic_order_without_4f_moments": "none"}, "notes_on_the_results": {"notes": ["Part of Ho 5d lies far down, among the s bands, which pull its lower mark down to −9.0 eV, and can pull its centre too, which comes out at −2.53 eV, so neither is given as a value.", "The highest energy at which Rb 4p holds most of the states is −11.08 eV, and the next band begins 0.15 eV above that.", "The remaining notes are on the crystal's structure and ground state.", "An estimate puts this formula's other structure higher. It rests on a stored DFT result in our DFT code's r²SCAN, shifted by a fit to the scale of our DFT code's r²SCAN+rVV10. Only the shift depends on a structure that a learned potential relaxed.", "The ground state's band edges weren't searched for again with spin–orbit coupling, so its gap with that may be too wide."]}, "run_times": {"this_property": ["Our DFT code, r²SCAN+rVV10 single point with density of states (4 atoms, 7×7×7 k-mesh, 15×15×15 k-mesh for the density of states): 17 s on 16 vCPUs (Intel Xeon)."]}}